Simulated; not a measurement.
{"formula": "Ca2IrGa3", "space_group": "P6_3/mmc", "property": "optical response and colour of a metal", "method": {"name": "r²SCAN", "program": "dft", "known_error": "In our tests on 21 metals, its reflectance near 633 nm missed the measured one by 4 percentage points in the median, but by 19 to 28 in copper, TiN and AuAl₂, and in an earlier test by 38 in VN."}, "notes": ["The spectrum is that of independent particles, without local fields or spin–orbit coupling. The free electrons' damping isn't calculated, but taken as 0.1 eV. The transitions between bands are smeared by 0.1 eV, and their lifetimes, which would smooth peaks and dips, are left out.", "A reflectance is a flat surface's at normal incidence, and the colour is that of its mirror reflection in daylight. They and ε are means over polarisations. The film is free-standing and has that mean ε, and the sunlight is AM1.5G. The sphere is far smaller than the wavelength, and a value for a range is a mean over photon energy.", "The lowest plasmon is taken as the first energy at which ε₁ rises through zero with an ε₂ under 2, or under 5 if that zero is sharp. The strongest peak of energy loss can lie far higher. Over 8 eV ε₁ often grazes zero, so the plasmon can be many eV wide, and another zero could have counted. Its energy hasn't been tested against measurement."], "structure": {"cell": {"a": 5.497, "c": 8.643}, "sites": [["Ca", "4f", "1/3", "2/3", 0.0528], ["Ir", "2a", 0, 0, 0], ["Ga", "6h", 0.838, 0.676, 0.25]], "relaxed_in": "r²SCAN", "starting_structure": "a calculated one from the Alexandria database"}, "values": {"unscreened_plasma_energy_of_free_electrons_eV": 3.67, "least_unscreened_plasma_energy_over_polarisations_eV": 3.42, "polarisation_of_plasmon_and_onset": "none, as they are those of the mean ε", "lowest_plasmon_eV": 14.23, "interband_onset_eV": null, "reflectance_percent": {"450 nm": 51, "550 nm": 50, "633 nm": 52, "650 nm": 51}, "permittivity_at_633_nm": {"ε1": 6.4, "ε2": 20}, "interband_ε2": {"0.5 eV": 48, "0.75 eV": 28, "1 eV": 19, "1.25 eV": 19, "1.5 eV": 17, "2 eV": 20, "3 eV": 12, "5 eV": 6.9}, "colour_CIELAB": {"L*": 77, "a*": 1, "b*": -1, "C*": 2}, "sunlight_absorbed_by_an_opaque_piece_percent": 47, "daylight_through_a_10_nm_film_percent": 23, "width_of_hyperbolic_range_eV": 0.0, "absorption_of_a_small_sphere_in_water_um2_per_um3": {"400 to 700 nm": 14, "700 to 1350 nm": 6.3}, "mean_interband_ε2_from_800_to_2500_nm": 25}, "ground_state": {"method": "r²SCAN", "program": "dft", "energy_above_hull_meV_per_atom": 0, "magnetic_order": "none"}, "notes_on_the_results": {"notes": ["The free electrons' plasma energy is 3.67 eV (3.8 across c and 3.4 along c). The mean ε₁ first rises through zero at 1.01 eV, but with an ε₂ of 21 that is too damped to count as a plasmon. The lowest zero that is sharp, or has little loss, is the plasmon at 14.23 eV.", "Up to 8 eV, the mean ε₂ of the transitions between bands has a local peak of 48 at 0.5 eV. It is already over 1 at 0.3 eV, the lowest energy that is looked at, so no onset is given. A clear window, in which it stays under 1 just above the plasmon, is looked for only where the plasmon lies under 5 eV.", "At 633 nm, by axis, ε is 12 + 21i across c and −4.2 + 17i along c. Depending on the polarisation, it reflects 50% across c and 57% along c, a contrast of 7 points.", "The absorption of a small sphere of it in water has no strong, clear peak between 0.5 and 5 eV, but rises to 76 μm² per μm³ by 5 eV. The sphere's plasmon needs ε₁ near −3.5 and a small ε₂.", "From 2.69 eV to 3.68 eV, ε₁ is negative for one polarisation and positive for another, and that is the widest of several such stretches. But to count as hyperbolic it has to be larger in size than ε₂ in both, and no such range is 0.05 eV wide. Within that stretch it comes nearest at 3.13 eV, where ε is −4.3 + 11i across c and 4.3 + 10i along c."]}, "run_times": {"this_property": ["r²SCAN single point with independent-particle optics (12 atoms, 320 k-points, 174 bands, k·p interpolation between the k-points): 95 s on 4 vCPUs (AMD EPYC)."]}}